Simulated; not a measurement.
{"formula": "Mg5Pd6Sn", "space_group": "Cmmm", "property": "Bader charges", "method": {"name": "r²SCAN, with Bader's analysis of the density", "program": "our DFT code", "known_error": "In our tests on over 100 crystals, our DFT code's and VASP's mean charges of an element differed by 0.01 e in the median, and by about 0.3 e at most, in perchlorates, where our DFT code's match a calculation with all the electrons."}, "notes": ["Sites are numbered by element in the order of the structure's list, and are given only where an element's atoms differ by 0.05 e or more.", "A Bader charge is not an oxidation state: in a salt it's usually smaller, and in an alloy it also counts how the atoms share the space.", "Our own script averages the atoms' charges, and gives any maximum of the density on a bond between two like atoms of a non-metal or metalloid to those atoms.", "Electrons between the atoms, as in an electride, count as an atom's unless the density has a maximum there.", "The values leave out spin–orbit coupling."], "values": {"mean_charges_e": {"Mg": 1.59, "Pd": -1.39, "Sn": 0.37}, "charges_of_unlike_sites_e": {"Pd1": -1.28, "Pd2": -1.44}, "mean_basin_volumes_Å3": {"Mg": 5.6, "Pd": 24.5, "Sn": 18.2}}, "structure": {"cell": {"a": 4.547, "b": 13.636, "c": 6.218}, "sites": [["Mg", "2a", 0, 0, 0], ["Mg", "4i", 0, 0.3329, 0], ["Mg", "4j", 0, 0.3314, 0.5], ["Pd", "4l", 0, 0.5, 0.249], ["Pd", "8n", 0, 0.167, 0.2501], ["Sn", "2d", 0, 0, 0.5]], "relaxed_in": "r²SCAN", "starting_structure": "a calculated one from the Alexandria database"}, "ground_state": {"method": "r²SCAN", "program": "our DFT code", "energy_above_hull_meV_per_atom": 3, "magnetic_order": "none"}, "notes_on_the_results": {"notes": ["The remaining notes are on the crystal's structure and ground state.", "The crystal's relaxation began in space group P2/m with 12 atoms in the primitive cell, and ended within 0.03 Å of the higher symmetry of space group Cmmm."]}, "run_times": {"this_property": ["Our DFT code, r²SCAN single point with Bader charges (12 atoms, 480 k-points): 17 s on 16 vCPUs (AMD EPYC)."]}}